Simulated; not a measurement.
{"fragment": "Ru(CH2CHCHCH2)(CO)3", "formula": "RuC7H6O3", "covered_by": "CO*, 12 in the cell, or 7.5 a nm²", "face": "Ru(0001)", "about": "Part of a network of reactions for the thermal atomic layer deposition of Ru on itself. The slab was cut from the crystal at rev-vdW-DF2's lattice (a = 2.711, c = 4.276 Å), and is 6.4 Å thick, with its lowest 50% of atoms held. In rev-vdW-DF2's tests of this slab with Cl, CO and an adatom, a finer k-mesh than the energies' moved an energy of adsorption by up to 0.01 eV (0.5%), a wider cell (where the site was the same) by 0.01 eV (0.6%), and more held layers by 0.07 eV (3.3%), where the percentages are of those energies' mean size.", "method": "Plane-wave PAW DFT in our DFT code. rev-vdW-DF2 made the structures and vibrations, from starts that learned potentials proposed, and r²SCAN+rVV10, optB88-vdW and RPBE are single points on those structures. optB88-vdW is close kin to rev-vdW-DF2, so their agreement shows little. RPBE has no dispersion, so it binds large fragments too weakly, to the slab and to each other. A star marks what is adsorbed. Energies are electronic, with no zero-point energy unless they say so. PET-MAD ran with D3 dispersion. The slab is Ru100, with its lowest 50 atoms held, in a cell of 1.59 nm² by 27.5 Å, with a dipole correction. Its k-mesh is 2×2 shifted for structures and 3×3 shifted for energies, which are extrapolated from a Gaussian smearing of 0.2 eV. Each energy had a search for lower electronic states. rev-vdW-DF2's also tested for a magnet, and the other methods have spin only where it found one. In a bond or a structure the slab's atoms are marked (s) and the layer's (l), and z is from the slab's highest atom under the layer alone. Atoms count as bonded within 1.22 times the sum of their covalent radii plus 0.1 Å, and hollows of different stacking aren't told apart. Wavenumbers are with the slab held still, so by the reduced mass the stretch of a bond to one of its atoms is too low, by up to about half where that atom is much the lighter. The layer is held still too, so the stretch of a heavy atom's bond to one of its light atoms can be several times too low. The layer's copies are spectators, and whatever the equation names is added to them. Every structure has that same count, which stay whole on the slab but are arranged anew, and its energy is taken against the layer alone, as its own search arranged it, which needn't be the lowest way. What is added can squeeze the spectators into the rest of a small cell, which can cost more than on a wide face at this coverage. Only a metal atom that is added, bare or in a complex, may bond to spectators, and not if one of its ligands is their like. Any other bond to one counts as another species, and so as another step. Whether such a layer would form, or last at a process's temperature, isn't tested here.", "the_layer_alone_in_rev-vdW-DF2": {"copies_by_their_bonds": {"C to 1 Ru": 9, "C to 3 Ru": 3}}, "known_errors": ["Against 9 binding energies of H, O and small molecules on Ru, Rh and Ir, derived from measurements, the mean absolute error was 0.33 eV (29% of the mean size) in rev-vdW-DF2, 0.49 (43%) in r²SCAN+rVV10, 0.33 (29%) in optB88-vdW and 0.29 (25%) in RPBE. In rev-vdW-DF2, all of them were too strong. RPBE's error is mostly that of NH₃ and two alkanes, which it binds too weakly or not at all. In rev-vdW-DF2, 7 differences between them of over 0.2 eV (0.61 on average) were 25% off, and 100% had the right sign. So rev-vdW-DF2 missed our pass mark (0.2 eV and 25%, with differences under 50% off and 85% right in sign). Trends between faces are barely tested. No measured case had a halogen, a precursor or a large ligand, or was on Mo or a compound.", "In all 26 whole reactions that were checked against tabulated enthalpies (of metal halides, carbonyls and RuO₄), all four methods put the way from the gaseous precursor to the film too far uphill, by a mean 1.6 to 1.9 eV a molecule (47% to 57% of the mean size). Their spread doesn't show this error, and how it's shared among the steps is unknown.", "That check is of clean faces. Among spectators only two values were checked, water's binding among O on Ru and CO's barrier to burning among O on Rh (with 0.44 of a layer, against the measured 0.5), and the mean absolute error was 0.18 eV (20% of the mean size) in rev-vdW-DF2, 0.33 (37%) in r²SCAN+rVV10, 0.18 (21%) in optB88-vdW and 0.27 (30%) in RPBE. These are too few for a pass.", "A lower arrangement may exist. A fragment that is no step's reactant has seldom had such a start.", "Of 161 random states and tops on covered faces, a search twice as long from another seed found one lower by over 0.1 eV for 29 (18%), by 1.12 eV at most, and only a higher one for 25. It found one for 1 of the 2 that had none.", "In 14 random cases with no spin in the narrower cells, VASP's r²SCAN+rVV10 gave the saddles' heights over their two ends within 0.008 eV of this program's on average (1.0% of their mean size), and 0.04 eV at worst."], "search": "The learned potential PET-MAD relaxed 56 starts, and then 32 changes to the lowest. The starts brought the free molecule down onto the layer or into a hole in it, or took its poses from the clean face, so a lower form may lie behind a barrier. Another learned potential relaxed the lowest again. DFT relaxed 6 of the proposed structures. The given state is from one that was taken from the path of a step.", "reaction": "Ru(CH2CHCHCH2)(CO)3(g) → Ru(CH2CHCHCH2)(CO)3*", "its_energy_eV": {"covered": {"rev-vdW-DF2": -3.15, "r²SCAN+rVV10": -3.74, "optB88-vdW": -2.84, "RPBE": 0.78, "range": "4.52 eV, 172% of their mean size (0.90 eV without RPBE)", "signs": "differ, but only by RPBE's"}, "clean": {"rev-vdW-DF2": -4.23, "r²SCAN+rVV10": -4.88, "optB88-vdW": -4.0, "RPBE": -1.61}}, "rise_from_the_clean_face_eV": {"rev-vdW-DF2": 1.08, "r²SCAN+rVV10": 1.15, "optB88-vdW": 1.17, "RPBE": 2.39, "range": "1.31 eV, 91% of their mean size (0.09 eV without RPBE)", "signs": "agree"}, "entrance": "PET-MAD pressed the molecule through the layer onto the slab and lifted it off in several ways, and DFT relaxed only the highest point of the lowest one or two, with the height of its centre held and springs that keep its bonds from stretching far, which can raise it. A point whose layer then moved by over 0.8 Å is passed over, so the easiest way in may be lower. It lay 5.7 Å from the slab, and at -0.17 eV against the free molecule in rev-vdW-DF2. So no clear barrier over the gas was seen, but the potential may hide one further in. The layer moved by up to 0.3 Å in that relaxation, so a point further in may lie higher.", "in_rev-vdW-DF2": {"bonded": "Ru to 3 Ru; C to 3 Ru (×3); O to 1 Ru (×3)", "bonded_on_the_clean_face": "Ru to 3 Ru; C to 1 Ru (×3); C to 3 Ru (×2); H to 1 Ru", "bonds_to_the_slab_Å": {"Ru1–Ru(s)": [2.62, 2.76, 2.91], "C12–Ru(s)": [2.11, 2.23, 2.31], "O13–Ru(s)": [2.22], "C14–Ru(s)": [2.03, 2.23, 2.33], "O15–Ru(s)": [2.33], "C16–Ru(s)": [2.17, 2.21, 2.23], "O17–Ru(s)": [2.18]}, "own_bonds_Å": {"Ru1–C2": 2.21, "Ru1–C5": 2.19, "C2–C5": 1.42, "Ru1–C7": 2.22, "C5–C7": 1.43, "Ru1–C9": 2.28, "C7–C9": 1.41, "Ru1–C12": 2.04, "C12–O13": 1.24, "Ru1–C14": 2.22, "C14–O15": 1.23, "Ru1–C16": 2.03, "C16–O17": 1.24}, "bader_charge_e": -1.01, "bader_charges_e": {"Ru1": 0.67, "C2": -0.09, "C5": -0.08, "C7": -0.07, "C9": -0.12, "C12": 0.45, "O13": -1.06, "C14": 0.47, "O15": -1.06, "C16": 0.43, "O17": -1.05}, "work_function_eV": {"the_layer_alone": 6.45, "with_it": 5.84}, "wavenumbers_cm-1": "89 92 104 138 147 160 197 202 223 237 260 283 305 310 353 359 368 380 394 405 422 437 444 460 481 512 632 759 807 905 924 926 991 996 1044 1055 1172 1212 1367 1425 1446 1461 1473 1479 1489 3053 3060 3092 3101 3147 3149", "to_the_nearest_spectators_Å": ["H10–O(l) 2.64", "O13–C(l) 2.72", "C14–C(l) 2.79"], "structure_Å": "Ru1 0.00 0.00 2.19; C2 -1.16 0.47 4.01; H3 -2.24 0.34 3.95; H4 -0.85 1.47 4.32; C5 -0.35 -0.67 4.24; H6 -0.77 -1.67 4.39; C7 1.06 -0.51 4.07; H8 1.71 -1.39 4.08; C9 1.56 0.75 3.67; H10 2.59 0.82 3.34; H11 1.12 1.68 4.04; C12 -0.18 1.92 1.52; O13 -0.27 3.04 2.05; C14 0.97 -1.88 1.51; O15 0.97 -2.93 2.14; C16 -1.83 -0.57 1.52; O17 -2.85 -1.07 2.03; Ru(s) -0.45 -1.23 -0.08; Ru(s) -1.77 1.12 0.16; Ru(s) 0.98 1.21 -0.09; Ru(s) -0.41 3.54 -0.11; Ru(s) 0.92 -3.56 -0.10; Ru(s) 2.25 -1.14 0.12; Ru(s) -3.19 -1.23 -0.12; O(l) 4.93 1.75 2.54; C(l) 2.38 3.58 1.82; C(l) 3.72 -1.41 1.53"}, "notes": ["Ru(CH2CHCHCH2)(CO)3* is bound differently on the clean face (Ru to 3 Ru; C to 1 Ru (×3); C to 3 Ru (×2); H to 1 Ru), so the two faces' values are of unlike states."], "notes_on_the_results": {"doubts": ["Ru(CH2CHCHCH2)(CO)3* on the clean face has a ligand that touches its Ru only by another atom than the usual C, which is 2.66 Å away."]}, "run_times": ["a search for a fragment's layers with the learned potential PET-MAD (162 atoms): 6,387 s on 16 vCPUs (Intel Xeon).", "anneals by molecular dynamics, and relaxations with a learned potential, and not DFT (124 atoms): 108 s on one shared H100.", "relaxations with a learned potential, and not DFT, 2 runs (124 to 141 atoms): 2 to 6 s each on one shared H100.", "rev-vdW-DF2 relaxation of a slab in our DFT code, 10 runs (124 to 141 atoms): 232 to 1,035 s each on 16 vCPUs (AMD EPYC, Intel Xeon).", "rev-vdW-DF2 single point on a slab in our DFT code, with a search for lower electronic states, 4 runs (124 atoms): 91 to 3,045 s each on 16 vCPUs (AMD EPYC, Intel Xeon).", "a search for a fragment's poses with the learned potential PET-MAD (117 atoms): 2,322 s on 16 vCPUs (AMD EPYC).", "a search for a fragment's poses among spectators with the learned potential PET-MAD (141 atoms): 1,876 s on 16 vCPUs (AMD EPYC).", "r²SCAN+rVV10 single point on a slab in our DFT code, with a search for lower electronic states, 4 runs (124 to 141 atoms): 465 to 1,275 s each on 16 vCPUs (AMD EPYC, Intel Xeon).", "optB88-vdW single point on a slab in our DFT code, with a search for lower electronic states, 4 runs (124 to 141 atoms): 132 to 284 s each on 16 vCPUs (AMD EPYC, Intel Xeon).", "RPBE single point on a slab in our DFT code, with a search for lower electronic states, 4 runs (124 to 141 atoms): 110 to 420 s each on 16 vCPUs (AMD EPYC, Intel Xeon).", "a run of our DFT code that needed more memory, 4 runs (124 to 141 atoms): 501 to 925 s each on 16 vCPUs (Intel Xeon).", "rev-vdW-DF2 single point on a slab in our DFT code, with a search for lower electronic states, 4 runs (124 to 141 atoms): 513 to 738 s each on 32 vCPUs (AMD EPYC, Intel Xeon).", "rev-vdW-DF2 force constants of an adsorbate by finite differences in our DFT code, 3 runs (141 atoms): 1,357 to 2,148 s each on 16 vCPUs (AMD EPYC).", "rev-vdW-DF2 relaxation with a molecule's height held in our DFT code, with the learned potential PET-MAD choosing the steps, 2 runs (141 atoms): 602 to 820 s each on 16 vCPUs (AMD EPYC, Intel Xeon)."]}